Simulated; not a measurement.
{"property": "migration barrier of a dopant or an impurity", "host": "SiGe", "host_structure": "ordered zinc-blende", "guest": "Ni", "defect": "interstitial Ni", "charge": 0, "unpaired_electrons": 0, "choice_of_charge": "A rough first look in r²SCAN tried the charges +2, +1 and 0, and set aside +2 and +1, for which it had no lowest form that held its carriers. This one was taken as the only one left. It needn't be the stable one at a given Fermi level.", "definition": "The highest point of the lowest path that was found on which the guest can travel without end in at least one direction, counted from the defect's lowest form (a form is a relaxed local minimum), at a fixed charge and spin. As for diffusion in equilibrium, the path needn't pass through that form, though a guest that starts there has to get out of it first. The guest may take a host atom's site while that atom stays beside it (within 3.3 Å for the lowest form, unless the path has a lower one, and about 4.7 Å on the way, or 0.3 Å more in the larger cell). It leaves out the energy to form the defect, and any trapping at others.", "method": "Plane-wave PAW DFT in our DFT code, on the host's r²SCAN lattice, with the supercell fixed and all atoms free. Forms were relaxed from many starts and joined by climbing-image elastic bands, in r²SCAN at 420 eV, in 64 sites with 2×2×2 k-points. The search then went on from its low forms and hops in 216 sites with one mean-value k-point. In all it took 72 relaxations and 30 bands in r²SCAN. r²SCAN's barrier is from single points on the deciding structures, at 520 eV with 2×2×2 k-points. HSE06's adds to each of those the change from r²SCAN to HSE06 in the 64-site cell, where both relaxed the forms and the bands. HSE06 had no search of its own. The barrier has no spin polarisation. Single points at 420 eV, with the searches' k-points, then tested the lowest form and the highest saddle against r²SCAN's triplet and, if that lay under 2.5 eV above, against a start with opposite spins. Warnings about magnetism can come from those. There is no zero-point, thermal, spin–orbit or added dispersion term.", "known_errors": "Against measured barriers of interstitials, r²SCAN missed 13 in covalent semiconductors, mostly silicon, by 0.11 eV on average (at worst 0.75 too low); 5 of H, Li and He in TiO₂, SnO₂ and In₂O₃ by 0.42 eV on average (at worst 1.15 too low); and 10 loosely measured ones, most in nitrides, by 0.43 eV on average (at worst 1.15 too low). HSE06 did about as well. None was of a halogen or in HfO₂, ZrO₂ or Al₂O₃, and a measured barrier can include trapping or be along a harder direction. The search can miss a lower form or path. A second one, with other random starts and twice the effort, moved 3 of 97 barriers by over 0.1 eV. VASP, on the same structures, came within 0.02 eV of 18 r²SCAN barriers of closed-shell defects in hosts with a gap, on average, and 0.11 at worst.", "migration_barrier_eV": {"r2SCAN": 0.39, "HSE06": 0.39}, "r2SCAN_barrier_is_for_travel": "in all three dimensions", "directions": {"about": "These are r²SCAN's as relaxed, and those by extent count from form A. Directions and planes are in the conventional cell, and stand for their equivalents, which together may span more dimensions than one path does. All but the lowest had a lighter search, and so are upper bounds.", "r2SCAN_barriers_by_extent_of_travel_eV": {"in all three dimensions": 0.39}}, "path": {"about": "Structures and energies here are r²SCAN's as relaxed, before the final single points, and energies count from form A. A letter stands for all of a form's copies by symmetry, and a hop may be taken either way. Up to five of the lowest forms are listed, with those on the path. Other atoms than those named may lie well off their sites.", "forms": {"A": {"r2SCAN_energy_eV": 0.0, "is": "Ni between the sites. Nearest to the guest are 3 Si at 2.29 to 2.30 Å and 3 Ge at 2.43 to 2.44 Å."}}, "hops": [{"hop": 1, "between": ["A", "A"], "largest_moves": "Ni by 2.5 Å", "r2SCAN_energies_along_it_eV": [0.0, 0.04, 0.21, 0.39, 0.21, 0.04, 0.0], "is_the_highest": true}, {"hop": 2, "between": ["A", "A"], "largest_moves": "Ni by 1.4 Å", "r2SCAN_energies_along_it_eV": [0.0, 0.08, 0.16, 0.1, 0.04]}], "a_sequence_of_hops_that_repeats": [1, 2], "at_the_highest_saddle": "Nearest to the guest are 1 Ge at 2.27 Å, 3 Si at 2.41 to 2.58 Å and 3 Ge at 2.47 to 2.61 Å."}, "r2SCAN_as_relaxed_by_sites_in_the_supercell_eV": {"64": 0.38, "216": 0.39, "64, for the larger cell's form and saddle": 0.38}, "structures": {"about": "The cells are the host's r²SCAN ones. The atoms are those within 4.5 Å of the guest, in Å from it, as r²SCAN relaxed them. The saddle needn't lie beside the lowest form.", "space_group": "F-43m (216)", "conventional_cell_ang": [[5.545, 0.0, 0.0], [0.0, 5.545, 0.0], [0.0, 0.0, 5.545]], "supercell_ang": [[0.0, 0.0, 16.635], [16.635, 0.0, 0.0], [0.0, 16.635, 0.0]], "lowest_form": ["Ni 0.00 0.00 0.00", "Si -1.93 -0.88 0.88", "Si 0.88 -0.87 -1.93", "Si 0.88 1.93 0.87", "Ge -0.51 -2.32 -0.51", "Ge -0.51 0.51 2.32", "Ge 2.33 0.51 -0.51", "Si -1.89 1.89 -1.89", "Ge -3.31 0.52 -0.51", "Ge -0.51 0.52 -3.31", "Ge -0.51 3.31 -0.52", "Si 0.89 -3.67 0.88", "Si 0.89 -0.88 3.67", "Si 3.67 -0.88 0.88", "Ge 2.26 -2.26 2.26"], "highest_saddle": ["Ni 0.00 0.00 0.00", "Ge 1.19 -1.37 1.37", "Si 2.40 0.14 -0.14", "Ge 1.05 1.59 -1.59", "Si -0.29 0.13 2.56", "Si -0.29 -2.56 -0.13", "Ge -1.72 1.55 1.19", "Ge -1.72 -1.19 -1.55", "Si -0.34 2.96 -0.19", "Si -0.34 0.19 -2.96", "Si -3.14 0.18 -0.18", "Ge 3.81 1.54 1.21", "Ge 3.81 -1.21 -1.54", "Ge 1.05 1.55 3.97", "Ge 1.05 -3.97 -1.55", "Ge -1.71 -1.21 3.97", "Ge -1.71 -3.97 1.21"]}, "warnings_in_any_run_including_those_set_aside": {"cutoff_below_recommended": "The cutoff of 420 eV is below the recommended 500 eV.", "lost_moment": "An atom or the cell lost its initial magnetic moment.", "barrier_in_doubt": "The path is highest at an end point, so it has no barrier, to the accuracy of force_tolerance.", "neb_end_point": "The last end point is roughly 0.003 eV above its minimum, with a residual force of 0.0432 eV/Å, so the barrier from this end point is underestimated."}, "run_times": ["a first look at one charge, with several r²SCAN relaxations side by side, in our DFT code (65 atoms): 650 s on 16 vCPUs (AMD EPYC).", "a stretch of the search, which is many r²SCAN relaxations and elastic bands, in our DFT code, 4 runs (65 to 217 atoms): 302 to 6,698 s each on 16 vCPUs (AMD EPYC).", "r²SCAN single point, in our DFT code, 2 runs (65 atoms): 69 to 92 s each on 16 vCPUs (AMD EPYC).", "r²SCAN single point, at the higher cutoff and on the finer mesh, in our DFT code, 2 runs (217 atoms): 296 to 382 s each on 16 vCPUs (AMD EPYC).", "relaxations in r²SCAN and then in HSE06, in our DFT code (65 atoms): 185 s on 16 vCPUs (AMD EPYC).", "elastic bands in r²SCAN and then in HSE06, with their ends' relaxations, in our DFT code (65 atoms): 693 s on 16 vCPUs (AMD EPYC).", "HSE06 single point, in our DFT code (65 atoms): 152 s on 16 vCPUs (AMD EPYC).", "r²SCAN single points that test a closed shell against spin-polarised states, in our DFT code (217 atoms): 919 s on 16 vCPUs (AMD EPYC).", "r²SCAN and HSE06 single points that test a closed shell against spin-polarised states, in our DFT code, 2 runs (65 atoms): 1,084 to 1,147 s each on 16 vCPUs (AMD EPYC)."]}